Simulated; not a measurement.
{"formula": "TiO2", "space_group": "P2_1/c", "property": "point defect", "of": {"defect": "C on O's site", "site": ["O", "4e", 0.0537, 0.742, 0.5366]}, "method": {"name": "DD-RSH-CAM supercell at one k-point, with the atoms held where r²SCAN left them after a search in PBEsol, and corrected for its size", "program": "VASP 6.6.1, with our DFT code for the band gap and the permittivities, and pydefect 0.10.1 for the correction", "known_error": "Four deep acceptors' levels were 0.4 to 1.2 eV deeper than measured."}, "notes": ["The remaining notes are on the crystal's structure and ground state.", "The gap in r²SCAN is typically 20 to 30% too narrow, by our tests."], "caution": "Some of these results are doubtful; see the notes after them.", "structure": {"cell": {"a": 4.804, "b": 4.866, "c": 5.04, "beta": 99.87}, "sites": [["Ti", "4e", 0.223, 0.0545, 0.2855], ["O", "4e", 0.0537, 0.742, 0.5366], ["O", "4e", 0.4365, 0.1777, 0.6477]], "relaxed_in": "r²SCAN", "starting_structure": "a calculated one from the Materials Project"}, "values": {"host_band_gap_eV": 4.47, "stable_charges": null, "transition_levels": [{"charges": "+4/0", "above_valence_band_eV": null, "below_conduction_band_eV": null}, {"charges": "0/-2", "above_valence_band_eV": 2.98, "below_conduction_band_eV": 1.48}]}, "ground_state": {"method": "r²SCAN", "program": "our DFT code", "energy_above_hull_meV_per_atom": 41, "magnetic_order": "none"}, "notes_on_the_results": {"notes": ["Charges from +4 to −2 were calculated, in a supercell of 96 atoms whose images lie 10.1 Å apart. There, at one mean-value k-point, away from Γ, VASP relaxed 23 defect structures with PBEsol, and then, with r²SCAN, the best at each charge that the defect held. A relaxation stops, often at its first step in the second functional, once it is predicted to gain under 4 meV more in the first or 8 meV in the second, and that gain is counted. One that runs out of steps may have up to 50 meV left. The size correction (after Kumagai and Oba) uses a static permittivity of 21 to 30 by axis. Of two sites it is on the one that is lowest at a charge of −2, by 0.72 eV in PBEsol. Its other charges were started only there, and on another site its levels may differ.", "VASP then ran DD-RSH-CAM on seven of the defect's structures and on the perfect cell, with the atoms held. Those are the states that were stable in r²SCAN or might become so, and the hybrid hasn't tested any other charge. The valence-band top is the perfect cell's highest level, moved by r²SCAN's step from its k-point to the true top, and the gap of 4.5 eV is DD-RSH-CAM's by our DFT code. DD-RSH-CAM's share of exact exchange falls from 100% at short range to 14% at long range, which is the inverse of the crystal's electronic permittivity, and is half way between at 0.3 Å. Where a band edge is made of d levels whose shell isn't full, DD-RSH-CAM's gap can be far too wide: by 1 to 3 eV in the monoxides from MnO to NiO (Liu et al., 2020, J. Phys.: Condens. Matter 32, 015502). In our tests it is 0.7 eV too wide in TiO₂, whose shell is empty, and in LiCoO₂, whose cobalt has no moment, it is 6.5 eV where HSE06 gives 4.2.", "The study in r²SCAN has these doubts. The closed shell at a charge of +2 came out unstable beside a stable open one, from whose structure it wasn't started. So a lower form or spin of it may have been missed, and its energy and levels aren't settled. That charge may be the lowest in mid-gap, so the energy there isn't settled. The hybrid ran only on its structures, so a level beside a charge of +2 isn't settled here either.", "As the Fermi level rises through the gap, the defect's charge seems to go from +4 to 0, then −2. (+4/0) isn't settled, and came out 2.91 eV above the valence-band top and 1.55 eV below the conduction-band bottom. It takes more than one electron at once (negative U), and there the charge +3 lies 0.01 eV higher, +2 lies 0.22 eV higher and +1 lies 0.08 eV higher. (0/−2) lies 2.98 eV above the valence-band top and 1.48 eV below the conduction-band bottom. It takes more than one electron at once (negative U), and there the charge −1 lies 0.41 eV higher.", "Counting from the valence-band top, the study from r²SCAN's energies, in HSE06's gap of 3.8 eV, has (+4/+3) at 2.37 eV; (+3/−2) at 2.44 eV. That puts (+4/+3) 1.47 eV and (+3/−2) 1.40 eV below HSE06's conduction-band bottom. Not all of that study's levels are settled.", "At a charge of −2, it has 4 Ti at 1.99 to 2.06 Å and 2 O at 2.51 Å, where O had 4 Ti at 1.99 to 2.22 Å and 2 O at 2.42 Å. At a charge of 0, it has 2 O at 1.45 to 2.54 Å and 4 Ti at 2.00 to 2.17 Å, where O had 4 Ti at 1.99 to 2.22 Å and 2 O at 2.42 Å, and lies 0.3 Å off the site. At a charge of +4, it has 2 O at 1.31 Å and 1 Ti at 2.39 Å, where O had 4 Ti at 1.99 to 2.22 Å and 2 O at 2.42 Å (of which 3 Ti are now 2.34 to 3.85 Å away and 2 O are now 3.30 to 3.56 Å away), and lies 1.6 Å off the site.", "At a charge of +4, DD-RSH-CAM leaves a force of 1.1 eV/Å, net of any in the perfect cell, on an atom, so that state might gain up to some tenths of an eV by relaxing.", "No charge more positive than +4 was calculated, though it may reach one, so a level may be missing. Only the nearest neighbours are listed, so longer bonds may be left out.", "The remaining notes are on the crystal's structure and ground state.", "The crystal lies 41 meV per atom above another structure of this formula, a measured one (COD 7206075) in space group I4_1/amd.", "Another structure of this formula, a measured one (COD 9001681) in space group P4_2/mnm, lies 27 meV per atom below the crystal."]}, "run_times": {"this_property": ["Our DFT code, r²SCAN DFPT permittivity and Born charges with their ground state (12 atoms, 126 k-points, further k-points of its own for the field's response): 10 s on 16 vCPUs (AMD EPYC).", "Our DFT code, RPA@r²SCAN dielectric matrix at one q-point with its ground state (12 atoms, 4 k-points, 1,042 empty bands, 150 eV screening cutoff): 9 s on 16 vCPUs (AMD EPYC).", "Our DFT code, DD-RSH-CAM single point (12 atoms, 90 k-points): 45 s on 16 vCPUs (AMD EPYC).", "Our DFT code, DD-RSH-CAM's screened stand-in single point with band energies (12 atoms, 90 k-points, bands at 5 k-points): 84 s on 16 vCPUs (AMD EPYC).", "Our DFT code, r²SCAN single point (12 atoms, 90 k-points): 7 s on 4 vCPUs (AMD EPYC).", "Our DFT code, HSE06 single point with band energies (12 atoms, 90 k-points, bands at 5 k-points): 59 s on 16 vCPUs (AMD EPYC).", "Our DFT code, r²SCAN single point with band energies (12 atoms, 160 k-points, bands at 4 k-points): 10 s on 4 vCPUs (AMD EPYC).", "Our DFT code, r²SCAN DFPT Γ-point phonons, permittivity and Born charges with their ground state (12 atoms, 126 k-points, further k-points of its own for the field's response): 22 s on 16 vCPUs (AMD EPYC).", "pydefect, finite-size charge corrections, 31 runs: 2 to 4 s each on 4 vCPUs, summing to 84 s.", "Its runs, timed or not, include those on the perfect crystal, and the semilocal search for the defect's structures."]}}